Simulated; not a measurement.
{"title": "On LiF(100), SiCl₃(CH₃) hands one Cl to one Li atom, and leaves with one of the surface's halogen atoms", "sort": "barrier of a ligand exchange", "process": "A model of a step in thermal atomic layer etching. Materials and reagents are varied systematically, so this pair needn't be a known or workable etch.", "equation": "F* + SiCl₃(CH₃) → Cl* + SiFCl₂(CH₃)", "notation": "A star marks what is bound to the surface. Each gas is the one written molecule, though some would condense or form dimers, as those of Al and Ga do strongly.", "surface": "LiF(100). The reacting atom is one of the top Li atoms, chosen for its low coordination. It starts with 5 F as neighbours, of which no F is terminal. Only paths that hand the ligand to that atom were searched.", "series": [{"series": "On fluorides and fluorinated surfaces, SiCl₃(CH₃) hands one Cl to a metal atom, and leaves with one of the surface's halogen atoms", "what_changes": "the surface", "here": "LiF(100)"}, {"series": "On LiF(100), a reagent hands one Cl to one Li atom, and leaves with one of the surface's halogen atoms", "what_changes": "the reagent", "here": "SiCl₃(CH₃)"}, {"series": "On LiF(100), a compound of Si hands one Cl to one Li atom, and leaves with one of the surface's halogen atoms", "what_changes": "the ligands that stay", "here": "SiCl₃(CH₃)"}], "method": {"slab": "The slab was cut from the crystal, at r²SCAN+rVV10's lattice, as a stoichiometric and nonpolar one whose ending the learned potential PET-MAD chose. Both its sides were relaxed in r²SCAN+rVV10 before its lowest atoms were held. For this record DFT relaxed all but the 60 held atoms of the slab's 150 (Li₇₅F₇₅), in a periodic cell of 11.58 by 11.58 Å at 118° (1.18 nm²) that is 27.5 Å high.", "dft": "Plane-wave PAW DFT, with a cutoff of 570 eV (around which the plane waves fade out), the Γ point alone, Gaussian smearing of 0.02 eV and a dipole correction. Each gas is one molecule in a box, at the same cutoff. Structures were converged on r²SCAN+rVV10's own forces, to 0.03 eV/Å unless a doubt says otherwise, by our optimiser, in which a learned potential only chooses the next point. Each energy is then a single point with a search for lower electronic states, magnetic ones included. The values in HSE06-D3(BJ), rev-vdW-DF2, RPBE and ωB97M-V are such single points on r²SCAN+rVV10's structures, and not those methods' own minima or saddles. RPBE has no dispersion term, so can put a state that dispersion binds, as it does a large adsorbed molecule, far too high.", "search": "Paths were searched with the potential PET-MAD (PET-MAD-S 1.6, learned from r²SCAN without spin), with D3(BJ) added. From 48 choices of reacting atoms it relaxed 211 poses with the bonds half made, tried to climb from 35 of them to saddles, and drove the bonds from 20 other starts, and found 18 paths, repeats included. The choices were of these sorts: Si goes to a bridging F of the same Li atom; Si goes to a bridging F that isn't bonded to that Li atom. 3 of the lowest paths were then tried in DFT. The record gives one that runs downhill from the gas if there is one, and otherwise the lowest, preferring those without side reactions. Each saddle has a negative curvature in DFT, and was followed down on both sides. A lower path, or another reaction altogether, may exist. Any barrier between the gas and the path's start wasn't searched for in DFT. Where a path's products lie above its saddle, it was ranked mostly by their energy in the potential. The potential also searched for deeper bound states, from about 30 starts in which the ligand had already passed. By the potential, none was deep enough for its rise to the products to exceed the path's largest.", "zero_point_terms": "They are harmonic, from the vibrations of 18 atoms at and around the reacting bonds, with all the others held.", "warnings": "The optimiser's points go through the program's interface for dynamics, which can warn of a trajectory's energy whenever the search jumps to an unrelated structure. A real change of electronic state at a given structure shows against its single point, and is then listed as a doubt."}, "known_errors": ["This sort missed our check against the temperatures at which chlorosilanes begin to exchange Cl for F on fluoride powders, which tests only an order. Over 14 cases, the path's highest point over the free reagent in r²SCAN+rVV10 put 16 of 22 like pairs (73%) in the measured order, where the mark was 75% and chance gives 50%. No other reagent or sort of surface was tested. Si(CH₃)₄, which doesn't react, lay above SiCl₄ on 5 of the 5 fluorides that have both values, where the mark was 5 of 6. No single step's measured barrier was found.", "A search with twice the effort and another seed led DFT to a highest saddle or a product over 0.1 eV lower in 8 of 28 repeated cases (by up to 1.19 eV), and to another sort of outcome in 3. On bare oxides alone, it found a lower one in 4 of 7. A finer k-mesh changed 14 cases' energies by 0.003 eV on average (0.4% of their mean size), and by at most 0.01.", "Molecules and crystals passed our check of the changes between like cases, against measured or tabulated enthalpies, which include the vibrations that these energies lack. r²SCAN+rVV10's mean errors, with their shares of the enthalpies' mean size, were 0.17 eV (5%) for 19 sublimations of halides, 0.10 eV (9%) for 13 gaseous dimers and adducts, 0.31 eV (33%) for 9 gas reactions that each exchange two to four F for Cl (half of it from InF₃ alone) and 0.33 eV (35%) for 4 reactions that form gaseous acetylacetonates. In the first two groups its values mostly lie above the enthalpies. On r²SCAN+rVV10's structures the four shares were 4, 8, 50 and 52% in HSE06-D3(BJ); 11, 10, 39 and 46% in rev-vdW-DF2; 43, 42, 41 and 53% in RPBE; 4, 5, 35 and 24% in ωB97M-V.", "Energies are electronic ones, extrapolated to no smearing, with no zero-point, thermal or entropy terms and no spin–orbit coupling. They hold for this slab and coverage, and the slab's size wasn't varied for this case."], "doubts": ["Some of these results are doubtful; see the notes after them."], "reacting_bonds": {"site_and_mechanism": "Si goes to a bridging F of the same Li atom", "bonds_to_form": ["Cl154–Li52", "Si151–F124"], "bonds_to_break": ["Si151–Cl154"], "bonds_free_to_break_or_stay": ["F124–Li52"]}, "outcome": "Two saddles were found on the path. The step's largest rise is from the path's start to the products apart.", "values": [{"quantity": "barrier", "definition": "The energy of saddle 2 less that of the path's start. It's the path's largest rise from a minimum to a later saddle.", "eV": {"r²SCAN+rVV10": 0.95, "HSE06-D3(BJ)": 0.92, "rev-vdW-DF2": 0.93, "RPBE": 0.94, "ωB97M-V": 0.9}, "agreement": "The slab's 4 methods with dispersion span 0.05 eV, or 5% of r²SCAN+rVV10's value.", "zero_point_term_to_add_eV": {"r²SCAN+rVV10": 0.03}}, {"quantity": "saddle's energy from the gas", "definition": "The energy of saddle 2 less that of the reactants apart. It's negative where the saddle lies below the gas's level.", "eV": {"r²SCAN+rVV10": 0.55, "HSE06-D3(BJ)": 0.28, "rev-vdW-DF2": 0.63, "RPBE": 1.22, "ωB97M-V": 0.51}, "agreement": "The slab's 4 methods with dispersion agree on the sign, and span 0.35 eV, or 64% of r²SCAN+rVV10's value. RPBE, without dispersion, has the same sign as r²SCAN+rVV10.", "zero_point_term_to_add_eV": {"r²SCAN+rVV10": 0.04}}, {"quantity": "reverse barrier", "definition": "The energy of saddle 1 less that of intermediate 2. It's the largest such rise on the way back from the path's end. Each method takes its own largest such value, among the sound states that it calculated, so in RPBE it's from the path's end to saddle 2.", "eV": {"r²SCAN+rVV10": 0.08, "HSE06-D3(BJ)": 0.13, "rev-vdW-DF2": 0.04, "RPBE": 0.13, "ωB97M-V": 0.08}, "agreement": "The slab's 4 methods with dispersion span 0.09 eV.", "zero_point_term_to_add_eV": {"r²SCAN+rVV10": -0.03}}, {"quantity": "largest rise", "definition": "Each method's own largest rise from one state to a later one, between the reactants and the products, among the states that it calculated. In r²SCAN+rVV10 it's from the path's start to the products apart.", "eV": {"r²SCAN+rVV10": 1.87, "HSE06-D3(BJ)": 1.99, "rev-vdW-DF2": 1.65, "RPBE": 1.22, "ωB97M-V": 1.8}, "agreement": "The slab's 4 methods with dispersion span 0.34 eV, or 18% of r²SCAN+rVV10's value.", "zero_point_term_to_add_eV": {"r²SCAN+rVV10": 0.03}}, {"quantity": "adsorption energy", "definition": "The energy of the path's start less that of the reactants apart. It's negative where the gas binds, before it reacts. Only places near the reacting sites were searched.", "eV": {"r²SCAN+rVV10": -0.4, "HSE06-D3(BJ)": -0.63, "rev-vdW-DF2": -0.3, "RPBE": 0.28, "ωB97M-V": -0.39}, "agreement": "The slab's 4 methods with dispersion agree on the sign, and span 0.33 eV, or 82% of r²SCAN+rVV10's value. RPBE, without dispersion, has the opposite sign to r²SCAN+rVV10.", "zero_point_term_to_add_eV": {"r²SCAN+rVV10": 0.01}}, {"quantity": "reaction energy", "definition": "The energy of the products apart less that of the reactants apart. It's negative where the step releases energy. The surface after was relaxed from this path's end, and may not be in its lowest form.", "eV": {"r²SCAN+rVV10": 1.46, "HSE06-D3(BJ)": 1.36, "rev-vdW-DF2": 1.36, "RPBE": 1.07, "ωB97M-V": 1.41}, "agreement": "The slab's 4 methods with dispersion agree on the sign, and span 0.10 eV, or 7% of r²SCAN+rVV10's value. RPBE, without dispersion, has the same sign as r²SCAN+rVV10.", "zero_point_term_to_add_eV": {"r²SCAN+rVV10": 0.04}}, {"quantity": "reaction energy before anything leaves", "definition": "The energy of the path's end less that of the reactants apart.", "eV": {"r²SCAN+rVV10": 0.52, "HSE06-D3(BJ)": 0.24, "rev-vdW-DF2": 0.59, "RPBE": 1.09, "ωB97M-V": 0.5}, "agreement": "The slab's 4 methods with dispersion agree on the sign, and span 0.35 eV, or 67% of r²SCAN+rVV10's value. RPBE, without dispersion, has the same sign as r²SCAN+rVV10.", "zero_point_term_to_add_eV": {"r²SCAN+rVV10": 0.04}}, {"quantity": "desorption energy of what leaves", "definition": "The energy of the products apart less that of the path's end. It includes the surface's relaxation afterwards, and no barrier to it was searched for.", "eV": {"r²SCAN+rVV10": 0.94, "HSE06-D3(BJ)": 1.11, "rev-vdW-DF2": 0.77, "RPBE": -0.02, "ωB97M-V": 0.92}, "agreement": "The slab's 4 methods with dispersion agree on the sign, and span 0.34 eV, or 36% of r²SCAN+rVV10's value.", "zero_point_term_to_add_eV": {"r²SCAN+rVV10": 0.0}}, {"quantity": "reaction energy once the surface has settled", "definition": "The same equation's energy, with the surface after in the lowest form that a separate search found for the ligand on that atom. It was relaxed by DFT, at a cutoff of 570 eV throughout, and no path to it was calculated. This record's doubts don't cover that form.", "eV": {"r²SCAN+rVV10": -0.23, "rev-vdW-DF2": -0.1, "RPBE": 0.0, "HSE06-D3(BJ)": -0.32, "ωB97M-V": -0.25}, "agreement": "The slab's 4 methods with dispersion agree on the sign, and span 0.22 eV, or 96% of r²SCAN+rVV10's value."}], "rate_constants": {"about": "log₁₀ of rates in s⁻¹ over one saddle at one site, by harmonic transition-state theory. Each takes its method's energies, and r²SCAN+rVV10's quantum vibrations of the atoms that the zero-point terms cover, with those under 50 cm⁻¹ raised to that. The spread is that of the methods with dispersion. It isn't the whole error, since tunnelling, other paths, anharmonic motion and the other atoms' entropy are left out. None is given where a barrier is too low for the theory, or from a molecule that the method binds by under 3kT. They haven't been checked against measurements, and aren't rates of growth or etching.", "tables": [{"of": "From the gas over saddle 2. It's for a free site and an ideal gas at 1 Torr, and holds while adsorbed molecules mostly desorb again. None is given where they would mostly fill the site. The products lie above this saddle, so the whole step can be far slower.", "rates": [{"celsius": 150, "log10_per_second": {"r²SCAN+rVV10": -6.4, "HSE06-D3(BJ)": -3.3, "rev-vdW-DF2": -7.4, "RPBE": -14.5, "ωB97M-V": -6.0}, "spread_in_decades": 4.1}, {"celsius": 250, "log10_per_second": {"r²SCAN+rVV10": -4.9, "HSE06-D3(BJ)": -2.4, "rev-vdW-DF2": -5.8, "RPBE": -11.4, "ωB97M-V": -4.6}, "spread_in_decades": 3.4}, {"celsius": 350, "log10_per_second": {"r²SCAN+rVV10": -3.9, "HSE06-D3(BJ)": -1.8, "rev-vdW-DF2": -4.6, "RPBE": -9.4, "ωB97M-V": -3.7}, "spread_in_decades": 2.8}]}, {"of": "From the path's start over saddle 2. The molecule can desorb instead, so this doesn't rank gases by how readily they react. The products lie above this saddle, so the whole step can be far slower.", "rates": [{"celsius": 150, "log10_per_second": {"r²SCAN+rVV10": 0.9, "HSE06-D3(BJ)": 1.2, "rev-vdW-DF2": 1.1, "RPBE": null, "ωB97M-V": 1.4}, "spread_in_decades": 0.5}, {"celsius": 250, "log10_per_second": {"r²SCAN+rVV10": 3.1, "HSE06-D3(BJ)": 3.3, "rev-vdW-DF2": 3.2, "RPBE": null, "ωB97M-V": 3.5}, "spread_in_decades": 0.4}, {"celsius": 350, "log10_per_second": {"r²SCAN+rVV10": 4.5, "HSE06-D3(BJ)": 4.8, "rev-vdW-DF2": 4.7, "RPBE": null, "ωB97M-V": 4.9}, "spread_in_decades": 0.4}]}, {"of": "Backwards from intermediate 2 over saddle 1. The molecule can desorb instead, so this doesn't rank gases by how readily they react.", "rates": [{"celsius": 150, "log10_per_second": {"r²SCAN+rVV10": 11.7, "HSE06-D3(BJ)": 11.2, "rev-vdW-DF2": null, "RPBE": null, "ωB97M-V": 11.7}}, {"celsius": 250, "log10_per_second": {"r²SCAN+rVV10": 11.9, "HSE06-D3(BJ)": 11.4, "rev-vdW-DF2": null, "RPBE": null, "ωB97M-V": 11.9}}, {"celsius": 350, "log10_per_second": {"r²SCAN+rVV10": 12.0, "HSE06-D3(BJ)": 11.6, "rev-vdW-DF2": null, "RPBE": null, "ωB97M-V": 12.0}}]}]}, "notes": ["Where two minima follow each other on the path, the saddle between them wasn't located. They can differ in conformation or in bonding."], "states": {"about": "All of these are r²SCAN+rVV10's, unless a key names another method. An atom's number is its place in the cell, and a bonded neighbour is any atom within about 1.3 times the sum of the covalent radii, which at a saddle can be a mere contact. Energies count from the surface before the step, with any arriving gas far away. An imaginary wavenumber is from DFT's curvature along a direction that the optimiser's model gave, so its size is a lower limit. Stiff vibrations are the harmonic ones above 1300 cm⁻¹, of the atoms around the reacting bonds alone. A slab's gap and edges are those of the whole thin slab at its k-points, surface states and underside included, so they aren't the material's own. Where a molecule has no bound empty level, its LUMO is a state of its box. The dipole is the whole cell's, and is positive where its positive end is on top. A bond is called parted once it's over a fifth longer than at first, so its atoms can still be bonded neighbours.", "in_order": [{"state": "the surface before the step", "is": "a minimum", "lengths_Å": {"F124–Li52": 1.99}, "bonded_neighbours_Å": {"Li52": "F110 1.95, F129 1.99, F124 1.99, F122 1.99, F123 1.99", "F124": "Li46 1.98, Li53 1.99, Li52 1.99, Li74 1.99, Li51 2.00"}, "bader_charges_e": {"Li52": 0.92, "F124": -0.91}, "gap_eV": {"r²SCAN+rVV10": 7.77, "HSE06-D3(BJ)": 8.75}, "band_edges_from_the_vacuum_eV": {"r²SCAN+rVV10": {"highest_filled": -8.18, "lowest_empty": -0.41}, "HSE06-D3(BJ)": {"highest_filled": -9.27, "lowest_empty": -0.53}}, "dipole_e_Å": -0.02}, {"state": "the arriving gas", "is": "a molecule of SiCH₃Cl₃", "lengths_Å": {"Si151–Cl154": 2.04}, "stiff_vibrations_per_cm": [1443, 1444, 3043, 3127, 3128], "bonded_neighbours_Å": {"Si151": "C155 1.84, Cl153 2.04, Cl152 2.04, Cl154 2.04", "Cl154": "Si151 2.04"}, "bader_charges_e": {"Si151": 2.99, "Cl154": -0.78}, "homo_lumo_gap_eV": {"r²SCAN+rVV10": 7.48, "HSE06-D3(BJ)": 8.03}}, {"state": "the path's start", "is": "a minimum", "energy_eV": -0.4, "lengths_Å": {"Cl154–Li52": 2.84, "Si151–F124": 3.58, "Si151–Cl154": 2.04, "F124–Li52": 1.99}, "stiff_vibrations_per_cm": [1444, 1445, 3044, 3126, 3128], "bonded_neighbours_Å": {"Li52": "F110 1.96, F124 1.99, F129 1.99, F123 1.99, F122 1.99, Cl154 2.84", "F124": "Li74 1.99, Li53 1.99, Li52 1.99, Li51 1.99, Li46 2.00", "Si151": "C155 1.84, Cl154 2.04, Cl152 2.04, Cl153 2.04", "Cl154": "Si151 2.04, Li52 2.84"}, "bader_charges_e": {"Li52": 0.91, "F124": -0.91, "Si151": 2.99, "Cl154": -0.78, "sum over the atoms from the gas": 0.0}, "gap_eV": {"r²SCAN+rVV10": 7.01, "HSE06-D3(BJ)": 7.87}, "dipole_e_Å": 0.4}, {"state": "saddle 1", "is": "a saddle", "energy_eV": 0.3, "lengths_Å": {"Cl154–Li52": 2.5, "Si151–F124": 2.09, "Si151–Cl154": 2.08, "F124–Li52": 2.09}, "angles_deg": {"Si151–Cl154–Li52": 93, "F124–Li52–Cl154": 75, "Cl154–Si151–F124": 85, "Li52–F124–Si151": 106}, "imaginary_wavenumber_per_cm": 162, "stiff_vibrations_per_cm": [1450, 1453, 3030, 3113, 3120], "bonded_neighbours_Å": {"Li52": "F129 1.93, F123 2.01, F122 2.01, F110 2.02, F124 2.09, Cl154 2.50", "F124": "Si151 2.09, Li52 2.09, Li74 2.19, Li53 2.20, Li46 2.37", "Si151": "C155 1.87, Cl154 2.08, Cl152 2.10, Cl153 2.10, F124 2.09", "Cl154": "Si151 2.08, Li52 2.50"}, "bader_charges_e": {"Li52": 0.91, "F124": -0.9, "Si151": 2.99, "Cl154": -0.78}, "gap_eV": {"r²SCAN+rVV10": 6.01, "HSE06-D3(BJ)": 6.74}, "dipole_e_Å": -0.33, "other_bonds_since_the_reactants": "Li53–Cl152 and Li74–Cl153 formed, and Li51–F124 parted"}, {"state": "intermediate 1", "is": "a minimum", "energy_eV": 0.26, "lengths_Å": {"Cl154–Li52": 2.52, "Si151–F124": 1.82, "Si151–Cl154": 2.1, "F124–Li52": 2.13}, "other_bonds_since_the_reactants": "Li53–Cl152 and Li74–Cl153 formed, and Li46–F124 and Li51–F124 parted"}, {"state": "intermediate 2", "is": "a minimum", "energy_eV": 0.22, "lengths_Å": {"Cl154–Li52": 2.42, "Si151–F124": 1.69, "Si151–Cl154": 2.25, "F124–Li52": 2.38}, "stiff_vibrations_per_cm": [1437, 1451, 3029, 3113, 3160], "bonded_neighbours_Å": {"Li52": "F129 1.86, F122 2.00, F123 2.00, F110 2.13, F124 2.38, Cl154 2.42", "F124": "Si151 1.69, Li74 2.21, Li52 2.38, Li46 2.39", "Si151": "F124 1.69, C155 1.86, Cl152 2.08, Cl153 2.25, Cl154 2.25", "Cl154": "Si151 2.25, Li52 2.42"}, "bader_charges_e": {"Li52": 0.91, "F124": -0.92, "Si151": 3.01, "Cl154": -0.79}, "gap_eV": {"r²SCAN+rVV10": 5.99, "HSE06-D3(BJ)": 6.51}, "dipole_e_Å": -0.55, "other_bonds_since_the_reactants": "Li46–Cl153 and Li53–Cl152 formed, and Li46–F124, Li51–F124 and Li53–F124 parted"}, {"state": "saddle 2", "is": "a saddle", "energy_eV": 0.55, "lengths_Å": {"Cl154–Li52": 2.33, "Si151–F124": 1.64, "Si151–Cl154": 3.17, "F124–Li52": 2.25}, "angles_deg": {"Si151–Cl154–Li52": 75, "F124–Li52–Cl154": 88, "Cl154–Si151–F124": 76, "Li52–F124–Si151": 121}, "imaginary_wavenumber_per_cm": 29, "stiff_vibrations_per_cm": [1429, 1429, 3043, 3130, 3154], "bonded_neighbours_Å": {"Li52": "F129 1.87, F123 2.04, F122 2.04, F124 2.25, F110 2.48, Cl154 2.33", "F124": "Si151 1.64, Li52 2.25, Li53 2.47", "Si151": "F124 1.64, C155 1.83, Cl152 2.03, Cl153 2.07", "Cl154": "Li52 2.33, Li62 2.59"}, "bader_charges_e": {"Li52": 0.91, "F124": -0.91, "Si151": 3.06, "Cl154": -0.85}, "gap_eV": {"r²SCAN+rVV10": 5.02, "HSE06-D3(BJ)": 5.52}, "dipole_e_Å": -0.41, "other_bonds_since_the_reactants": "Li46–Cl153 and Li62–Cl154 formed, and Li46–F124, Li51–F124, Li52–F110, Li53–F124, Li62–F113 and Li74–F124 parted"}, {"state": "the path's end", "is": "a minimum", "energy_eV": 0.52, "lengths_Å": {"Cl154–Li52": 2.35, "Si151–F124": 1.63, "Si151–Cl154": 3.62, "F124–Li52": 2.38}, "stiff_vibrations_per_cm": [1428, 1447, 3023, 3114, 3120], "bonded_neighbours_Å": {"Li52": "F129 1.86, F123 2.01, F122 2.10, F124 2.38, Cl154 2.35", "F124": "Si151 1.63, Li52 2.38, Li53 2.50", "Si151": "F124 1.63, C155 1.82, Cl152 2.02, Cl153 2.05", "Cl154": "Li52 2.35, Li62 2.44"}, "bader_charges_e": {"Li52": 0.91, "F124": -0.91, "Si151": 3.08, "Cl154": -0.88}, "gap_eV": {"r²SCAN+rVV10": 4.92, "HSE06-D3(BJ)": 5.44}, "dipole_e_Å": -0.37, "other_bonds_since_the_reactants": "Li46–Cl153 and Li62–Cl154 formed, and Li46–F124, Li51–F124, Li52–F110, Li53–F124, Li62–F113 and Li74–F124 parted"}, {"state": "the surface after the step", "is": "a minimum", "lengths_Å": {"Cl154–Li52": 2.28}, "bonded_neighbours_Å": {"Li52": "F129 1.84, F123 1.93, F122 2.38, Cl154 2.28", "Cl154": "Li52 2.28, Li62 2.32"}, "bader_charges_e": {"Li52": 0.91, "Cl154": -0.9}, "gap_eV": {"r²SCAN+rVV10": 4.56, "HSE06-D3(BJ)": 5.14}, "band_edges_from_the_vacuum_eV": {"r²SCAN+rVV10": {"highest_filled": -6.31, "lowest_empty": -1.75}, "HSE06-D3(BJ)": {"highest_filled": -6.94, "lowest_empty": -1.8}}, "dipole_e_Å": -0.85, "other_bonds_since_the_reactants": "Li62–Cl154 formed, and Li52–F110, Li62–F113 and Li62–F123 parted"}, {"state": "the leaving gas", "is": "a molecule of SiCH₃Cl₂F", "lengths_Å": {"Si151–F124": 1.58}, "stiff_vibrations_per_cm": [1443, 1446, 3039, 3123, 3130], "bonded_neighbours_Å": {"F124": "Si151 1.58", "Si151": "F124 1.58, C155 1.83, Cl153 2.03, Cl152 2.03"}, "bader_charges_e": {"F124": -0.87, "Si151": 3.1}, "homo_lumo_gap_eV": {"r²SCAN+rVV10": 7.93, "HSE06-D3(BJ)": 8.3}}]}, "structures": {"about": "Positions in Å of the reacting groups and the atoms that hold them, with the vacuum along +z. The minima and saddles are r²SCAN+rVV10's. The slab is periodic in its plane, so two bonded atoms may be printed a cell apart.", "the path's start": "Li46 9.20 3.75 13.93; Li51 7.49 4.77 12.00; Li52 5.79 5.80 13.94; Li53 6.47 3.07 13.95; Li62 3.07 5.11 13.93; Li74 8.52 6.47 13.95; F110 5.79 5.79 11.98; F122 6.81 7.50 13.98; F123 4.76 4.09 13.98; F124 7.49 4.77 13.99; F129 4.08 6.82 13.98; Si151 7.06 5.05 17.53; Cl152 7.07 3.12 16.87; Cl153 8.75 5.99 16.86; Cl154 5.44 6.00 16.75; C155 7.01 5.09 19.37; H156 6.11 4.59 19.73; H157 7.88 4.58 19.78; H158 7.01 6.12 19.72", "saddle 1": "Li46 9.30 3.69 13.99; Li51 7.49 4.77 11.85; Li52 5.70 5.85 14.05; Li53 6.42 2.99 14.08; Li62 3.06 5.11 13.93; Li74 8.56 6.55 14.08; F110 5.83 5.77 12.03; F122 6.82 7.51 13.97; F123 4.76 4.07 13.97; F124 7.38 4.84 14.78; F129 4.05 6.84 13.93; Si151 7.24 4.93 16.87; Cl152 7.11 2.85 16.63; Cl153 9.00 6.05 16.63; Cl154 5.47 5.98 16.53; C155 7.22 4.94 18.74; H156 6.33 4.44 19.11; H157 8.10 4.42 19.12; H158 7.24 5.97 19.11", "saddle 2": "Li46 9.40 3.64 14.00; Li51 7.46 4.78 11.81; Li52 5.52 5.90 14.41; Li53 6.35 2.90 13.94; Li62 3.13 5.13 14.34; Li74 8.60 6.64 13.94; F110 5.83 5.78 11.96; F122 6.83 7.43 14.05; F123 4.84 4.04 13.90; F124 7.33 4.80 15.17; F129 4.04 6.90 13.86; Si151 7.43 4.32 16.74; Cl152 6.32 2.64 16.93; Cl153 9.40 3.66 16.74; Cl154 4.52 5.56 16.49; C155 7.32 5.66 17.98; H156 6.41 5.55 18.57; H157 8.20 5.66 18.62; H158 7.24 6.62 17.46", "the path's end": "Li46 9.40 3.64 13.97; Li51 7.46 4.78 11.80; Li52 5.45 5.89 14.52; Li53 6.36 2.90 13.93; Li62 3.07 5.13 14.39; Li74 8.59 6.64 13.94; F110 5.83 5.78 11.93; F122 6.83 7.41 14.07; F123 4.88 4.06 13.93; F124 7.41 4.75 15.25; F129 4.04 6.91 13.86; Si151 7.59 4.21 16.78; Cl152 6.40 2.58 16.94; Cl153 9.54 3.58 16.79; Cl154 4.23 5.53 16.50; C155 7.34 5.54 18.00; H156 6.29 5.85 17.98; H157 7.60 5.17 18.99; H158 7.99 6.39 17.76"}, "notes_on_the_results": {"doubts": ["DFT also converged a saddle 0.25 eV lower, on a proposed path that it didn't follow. That may belong to only a part of the step or lead to a poorer product, or the barrier may be that much lower.", "This path leaves the surface 1.69 eV above its lowest form, so its reaction energy, and any rise to its products, overstate what the exchange has to cost."]}, "run_times": ["search for a molecule's low forms with the learned potential OrbMol-v2, 2 runs (8 atoms): 15 to 17 s each on 8 vCPUs (AMD EPYC, Intel Xeon).", "search for the step's paths with the learned potential PET-MAD and D3(BJ) (158 atoms): 9,531 s on 16 vCPUs (AMD EPYC).", "r²SCAN+rVV10 relaxation, with the learned potential PET-MAD choosing the steps, 6 runs (150 to 158 atoms): 31 to 242 s each on 16 vCPUs (AMD EPYC, Intel Xeon, Intel Xeon 6975P-C).", "r²SCAN+rVV10 single point, with a search for lower electronic states, 12 runs (150 to 158 atoms): 37 to 130 s each on 16 vCPUs (AMD EPYC, AMD EPYC 9755, Intel Xeon, Intel Xeon 6975P-C).", "r²SCAN+rVV10 relaxation of a molecule in the DFT code, with the learned potential PET-MAD choosing the steps, 3 runs (8 atoms): 30 to 61 s each on 8 vCPUs (AMD EPYC, AMD EPYC 9755, Intel Xeon).", "r²SCAN+rVV10 single point of a molecule in the DFT code, with a search for lower electronic states, 5 runs (8 atoms): 56 to 70 s each on 8 vCPUs (AMD EPYC, AMD EPYC 9755, Intel Xeon).", "r²SCAN+rVV10 search for saddles and their ends in the DFT code, with the learned potential PET-MAD choosing the steps (158 atoms): 24,326 s on 16 vCPUs (AMD EPYC 9755).", "rev-vdW-DF2 single point of a molecule in the DFT code, with a search for lower electronic states, 4 runs (8 atoms): 39 to 59 s each on 8 vCPUs (AMD EPYC, Intel Xeon).", "RPBE single point of a molecule in the DFT code, with a search for lower electronic states, 4 runs (8 atoms): 21 to 33 s each on 8 vCPUs (AMD EPYC, Intel Xeon).", "HSE06-D3(BJ) single point of a molecule in the DFT code, with a search for lower electronic states, 4 runs (8 atoms): 44 to 61 s each on 8 vCPUs (AMD EPYC, Intel Xeon).", "ωB97M-V single point of a molecule in the DFT code, with a search for lower electronic states, 2 runs (8 atoms): 223 to 229 s each on 8 vCPUs (AMD EPYC).", "rev-vdW-DF2 single point, with a search for lower electronic states, 3 runs (150 to 158 atoms): 28 to 104 s each on 16 vCPUs (AMD EPYC, Intel Xeon 6975P-C).", "RPBE single point, with a search for lower electronic states, 3 runs (150 to 158 atoms): 17 to 54 s each on 16 vCPUs (AMD EPYC, Intel Xeon, Intel Xeon 6975P-C).", "HSE06-D3(BJ) single point, with a search for lower electronic states (150 atoms): 21 s on one H200.", "ωB97M-V single point, with a search for lower electronic states (150 atoms): 25 s on one H200.", "rev-vdW-DF2 single points on 5 structures in the DFT code, with a search for lower electronic states (158 atoms): 393 s on 16 vCPUs (Intel Xeon 6975P-C).", "RPBE single points on 5 structures in the DFT code, with a search for lower electronic states (158 atoms): 214 s on 16 vCPUs (Intel Xeon 6975P-C).", "HSE06-D3(BJ) single points on 5 structures in the DFT code, with a search for lower electronic states (158 atoms): 73 s on one H100.", "ωB97M-V single points on 5 structures in the DFT code, with a search for lower electronic states (158 atoms): 119 s on one H100.", "r²SCAN+rVV10 force constants by finite differences in the DFT code, 7 runs (150 to 158 atoms): 996 to 4,352 s each on 16 vCPUs (AMD EPYC 9755, Intel Xeon 6975P-C).", "r²SCAN+rVV10 force constants by finite differences in the DFT code, 2 runs (8 atoms): 338 to 445 s each on 8 vCPUs (AMD EPYC, Intel Xeon).", "HSE06-D3(BJ) single point, with a search for lower electronic states (158 atoms): 15 s on one H100.", "ωB97M-V single point, with a search for lower electronic states (158 atoms): 26 s on one H100.", "search for bound states with the learned potential PET-MAD and D3(BJ) (158 atoms): 293 s on 16 vCPUs (Intel Xeon).", "search for low forms with the learned potential PET-MAD and D3(BJ) (150 atoms): 1,852 s on 16 vCPUs (AMD EPYC).", "HSE06-D3(BJ) single point, with a search for lower electronic states (150 atoms): 218 s on 16 vCPUs (AMD EPYC).", "ωB97M-V single point, with a search for lower electronic states (150 atoms): 741 s on 16 vCPUs (AMD EPYC).", "r²SCAN+rVV10 relaxation of a molecule in the DFT code, with the learned potential OrbMol-v2 choosing the steps, 2 runs (8 atoms): 35 to 36 s each on 16 vCPUs (AMD EPYC).", "a run of the DFT code that needed more memory, 2 runs (8 atoms): 96 to 100 s each on 8 vCPUs (AMD EPYC).", "ωB97M-V single point of a molecule in the DFT code, with a search for lower electronic states, 2 runs (8 atoms): 15 to 22 s each on one H200."]}